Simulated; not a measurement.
{"formula": "RbCdSnBr6", "space_group": "P-31c", "property": "orbital make-up of the electronic states", "method": {"name": "r²SCAN+rVV10, with Löwdin's projections of the states", "program": "our DFT code", "known_error": "In our tests on 61 crystals, our DFT code and VASP agreed within 0.05 eV on a centre and 1 point on a share nine times in ten, but another choice of orbitals often changes a share by 10 to 60% of itself, and typically moves a centre by 0.1 eV, or by 0.3 for an early metal's d and 0.7 for a metal's p."}, "notes": ["Our DFT code projects the states on free atoms' orbitals, made orthogonal by Löwdin's method, and our own script averages over energy, so counts and shares are approximate.", "A shell's centre is the mean energy of the middle 80% of its filled states, over all its element's atoms, and its marks are the means around their 10% and 90% points. Its count includes its share of the bonds, so a formally empty shell has one too.", "In our tests against measurement (in arXiv:1505.05245 and arXiv:2007.11150), r²SCAN put the d states of Zn and Cd 1.6 to 3.2 eV too high.", "Energies are from the valence-band top, and states are counted down to −17 eV. A shell may have gaps between its marks, so its centre is a mean and needn't be a level. Weight in a distant band can pull a mark far out, and the centre too.", "The shares of the highest filled and the lowest empty state are means over any states that are degenerate with them. Those within 0.3 eV can differ, since a flatter band nearby can outweigh that state.", "The rest of the states lies in shells that aren't named, such as most elements' outer s, or in no orbital, as between the atoms. Most metals' empty p shells aren't projected on, so their neighbours' counts and shares take in part of that weight.", "These states are calculated without spin–orbit coupling, which would split Br 4p, Rb 4p and Sn 5p.", "The remaining notes are on the crystal's structure and ground state.", "r²SCAN+rVV10 can choose the wrong magnetic order, or give one to a crystal that really has none."], "caution": "The crystal's structure or ground state is in some doubt; see the notes after the results.", "structure": {"cell": {"a": 7.163, "c": 14.647}, "sites": [["Rb", "2b", 0, 0, 0], ["Cd", "2c", "1/3", "2/3", 0.25], ["Sn", "2d", "2/3", "1/3", 0.25], ["Br", "12i", 0.0008, 0.3736, 0.1394]], "relaxed_in": "r²SCAN+rVV10", "starting_structure": "a calculated one from the Alexandria database"}, "values": {"filled_shells": {"Rb 4p": {"electrons_per_atom": 6.0, "centre_eV": -10.5, "lower_mark_eV": -10.5, "upper_mark_eV": -10.5}, "Cd 4d": {"electrons_per_atom": 10.0, "centre_eV": -8.41, "lower_mark_eV": -8.5, "upper_mark_eV": -8.3}, "Sn 5s": {"electrons_per_atom": 1.6, "centre_eV": -6.24, "lower_mark_eV": -10.7, "upper_mark_eV": 0.0}, "Sn 5p": {"electrons_per_atom": 1.7, "centre_eV": null, "lower_mark_eV": null, "upper_mark_eV": -3.5}, "Br 4p": {"electrons_per_atom": 5.5, "centre_eV": -2.7, "lower_mark_eV": -4.5, "upper_mark_eV": -1.8}}, "shares_within_0.3_eV_of_the_valence_band_top_percent": {"Br 4p": 63, "Sn 5s": 34, "the rest": 3}, "shares_within_0.3_eV_of_the_conduction_band_bottom_percent": {"Br 4p": 61, "Sn 5s": 36, "the rest": 4}, "shares_of_the_highest_filled_state_percent": {"Br 4p": 63, "Sn 5s": 34, "the rest": 3}, "shares_of_the_lowest_empty_state_percent": {"Br 4p": 60, "Sn 5s": 35, "the rest": 5}}, "ground_state": {"method": "r²SCAN+rVV10", "program": "our DFT code", "energy_above_hull_meV_per_atom": 100, "magnetic_order": "antiferromagnetic"}, "notes_on_the_results": {"notes": ["Part of Sn 5p lies far down, among the s bands, which pull its lower mark down to −15.1 eV, and can pull its centre too, which comes out at −5.99 eV, so neither is given as a value.", "The highest energy at which Rb 4p holds most of the states is −10.44 eV, and the next band begins 1.90 eV above that.", "The remaining notes are on the crystal's structure and ground state.", "The spins lie 7.2 Å or more apart and hardly couple, so they would be paramagnetic at all but the lowest temperatures.", "In r²SCAN+rVV10, a gap as narrow as this crystal's is often half the real one, or less.", "By the formula's charges, its Sn has a partly filled s shell, so in the real crystal those ions may split into two valences, and have no moments. In our tests the lowest forms of BaBiO₃, SrBiO₃ and BiO₂ had two Bi sites and no moments."]}, "run_times": {"this_property": ["Our DFT code, r²SCAN+rVV10 single point with density of states (36 atoms, 36 k-points, 160-point k-mesh for the density of states, spin-polarised): 5.8 min on 16 vCPUs (Intel Xeon)."]}}